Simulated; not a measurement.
{"film": "Cu", "face": "Cu(111)", "precursor": "[CuCl]3", "co_reactants": ["N2H4"], "about": "A calculated cycle of thermal atomic layer deposition (ALD), in growth on one face of the film itself, so it says nothing of nucleation on another material. Its values are calculated, and use a measurement only where they say so. The precursor and the process may never have been tried, and volatility wasn't calculated. * marks an adsorbed species, (g) a gas and (s) a solid. Formulas show which atoms are joined, and no multiple bonds.", "caveat": "In rev-vdW-DF2's tests of this slab with Cl, CO and an adatom, a finer k-mesh than the energies' moved an energy of adsorption by up to 0.02 eV (1.4%), a wider cell (where the site was the same) by 0.03 eV (2.2%), and more held layers by 0.04 eV (3.0%), where the percentages are of those energies' mean size.", "series": ["Thermal ALD on Cu(111) with N2H4, in which the metal's precursor changes", "Thermal ALD on Cu(111) from [CuCl]3, in which the co-reactant changes", "Thermal ALD from [CuCl]3 and N2H4, in which the film or its face changes"], "conditions": "[CuCl]3 at 10 Pa for 2 s, then N2H4 at 100 Pa for 10 s, each followed by 5 s in vacuum. Single CuCl units are in equilibrium with larger molecules, which are taken to land as such units with no barrier.", "method": {"slab": "The slab was cut from the crystal at rev-vdW-DF2's lattice (a = 3.608 Å), and is 6.2 Å thick, with its lowest 50% of atoms held.", "dft": "Plane-wave PAW DFT in our DFT code. Each adsorbed fragment and each step was calculated alone on a slab about 11 to 14 Å wide. Learned potentials proposed poses and paths, and rev-vdW-DF2 gave the structures and the adsorbates' harmonic vibrations. r²SCAN+rVV10, optB88-vdW and RPBE are single points on those. optB88-vdW is close kin to rev-vdW-DF2, so their agreement shows little. RPBE has no dispersion, and can leave a molecule unbound on those structures, which acts as a false barrier to its landing, so its kinetics means little for bulky precursors.", "network": "The steps were listed by rule: the loss of each ligand, the scissions of small fragments, chosen transfers of H and of ligands, and the ways to volatile products. A step outside that list may be faster. A metal complex or silane that any of our cycles doses is taken only in the pose in which it lands, even where a step makes it on the face. Some have a form that is lower by 0.2 to about 2 eV, so such a step can be far too slow.", "rates": "Harmonic transition-state theory, on the adsorbates' own modes less a saddle's lowest, with those under 50 cm⁻¹ raised to that, and ideal gases with their full entropy. There's no tunnelling, and equivalent paths count once. Diffusion and a molecule's landing in its adsorbed state are assumed to have no barrier. An atom joins or leaves a solid, with no barrier, as a bare adatom. On a flat face a lone one usually lies well above the solid, so the last ligand may leave more easily at a real step or island. A metal atom can also do so with one of the face's O, as at a kink, and in a further run with one halogen. Either can give etching, which may or may not be real. Where DFT's layers of a compound film's own elements, or of Al or Zn, gather into islands, atoms also pass straight between those and the solids, which can speed etching as well as growth, though a step's values are a lone adatom's. Other atoms first have to leave theirs.", "simulation": "Our own mean-field rate equations, with 15 sites a nm² and nothing fitted to measurements, ran from the clean face for up to 100 cycles. Residues can go on building up for thousands, so even a growth that isn't marked as still changing may later fall, or stop. By-products never return, one with a metal, Si or B but no C or H leaves no faster than its vapour pressure in that functional allows (where it isn't also a reactant, and the calculated solids and 100 Pa of O2 can make it up; RPBE's is often many powers of ten above the others', and can give false etching), and the face keeps its structure. In a cycle, residues stay on top and block the face, and a solid that their chemical potentials favour is only noted. The precursor was also run by itself, on the steps that all its cycles on this face share, and once more with its metal's carbides, nitrides, oxides and phosphides free to grow and one atomic layer of the film within reach. Any carbon of its own can also become graphite, with no barrier, in a third such run, and in no other. In those three its own O, and its N except on a nitride, are crowded as its other fragments are. No other solid has a surface of its own, so the model can miss the growth of an oxide that ends a real window. The cycles ended sooner only where they repeated exactly, or were very slow to integrate. Any others are marked as still changing if their deposit varied by over 5% plus 0.005 atoms a nm² in the last 30, unless they swing. A swing's mean can depend on the time steps. Bare foreign adatoms that are under 1e-20 a site name no solid, unless the face also holds islands of them, or bare carbon chains.", "crowding": "A fragment's binding weakens as in DFT's layers of it, or of one with the same two or more atoms other than H, and steeply beyond the densest, which a small cell can make too sharp for a large ligand. Any other, and NH3, is raised by the layer's spreading pressure times its van der Waals footprint, and if it's volatile by at most its binding. Any attraction in DFT's layers is left out, unless single atoms gather into islands. A gas with a calculated vapour pressure counts as volatile above 1e-4 Pa, a sharp switch that can itself start or stop the growth. Only this cycle's own layers lend their curves, so another cycle on this face may crowd the same fragment differently. A molecule that may lie on top of the layer takes almost no room, so one that evaporates slowly can pile up past a layer. A metal complex's saddle is raised as its reactants are, and any other by the mean of its two sides. There are no hydrogen bonds between unlike species, so NH3 and H2O are hindered too much. In 5678 of our rev-vdW-DF2 calculations of a fragment or a saddle in a layer of another, made after this rule was chosen, the mean rise was 0.52 eV, and 0.80 eV by this rule, whose mean error was 0.50 eV (77% of the rises' mean size). 40% of those layers were of O, CO, Cl or F, and 75% on pure metals. A full layer can jam, since a step's products need their whole size in it, which can give a false lack of growth. Growth can be very sensitive to those sizes: making one residue 7% smaller cut one cycle's a hundredfold, and giving fragments that differ only in H their own sizes, in place of one, moved some onsets by over 200 K, in several functionals alike. The model also assumes that H crowds only H, that bare metal atoms crowd only each other, that a co-reactant's own O, N, halogen, Si, B, Al or Zn species crowd only each other (but for O beside a halide or oxide precursor), and that all the rest crowd each other. In DFT's layers those groups do crowd each other. The assumption stands in for a real layer's defects and for reactions on top of it, so the groups' amounts can add up to more than a real face holds. One further run has a single group."}, "checks_against_measurements": ["This model missed our pass mark against published processes (70% of each outcome right, and temperatures within 50 K, better than guessing their median and 75% in order). So did an earlier version, whose cases guided its changes. It ran at its own doses, on flat faces, and is fitted to no case, but wasn't built blind to any. Growth counted, self-limited or not, at any temperature that the paper tried, unless one foreign solid stayed favoured. The figures are rev-vdW-DF2's. Its new cases are too few for a pass. Of 6 processes that grew the metal, it grew it in 3, but all of those are just old cases with one more dose. In 6 that grew an oxide or a nitride, it grew no metal, but nothing else either. For 7 precursors, its temperatures of decomposition were a mean 219 K from the published ones (42% of the absolute temperature; +162 K with its sign), or 120 K (23%; +40 K) if their carbon can become graphite, against 85 K for guessing their median. Many of the published ones are only upper bounds, and one is disputed. On the old cases, which are no test of the changes, it grew the metal in 19 of the 24 that did (RPBE in 4, and rev-vdW-DF2 in 2 if every adsorbate crowds every other), and wrongly in 3 of the 11 that didn't. It was off by 78 K (16%; +58 K) in 18 lowest reported temperatures of growth, against 47 K for guessing, and by 267 K (50%; +255 K) in 8 of decomposition, or 126 K (24%; +37 K) with graphite, against 86 K. Temperatures outside 50 to 650 °C count as those ends, and without graphite 9 of the 15 precursors didn't decompose below 650 °C. Most of the processes that grew the metal burn the ligands of Ru, Rh or Ir, and none confirms the model's growth from a chloride, or of a silicide or an aluminide.", "The model also missed our pass mark on published processes for Co, Cu, Ni, Pt, W and four nitrides, with no silicide or aluminide among them. They were listed beforehand, but the model was then changed after runs on closely related cycles, and a few weren't calculated. In rev-vdW-DF2 it grew the metal in 13 of 15 that did (7 if every adsorbate crowds every other, and 4 in RPBE), though two of those were only a Cu precursor's own decomposition. The count stayed at 13 until more of nitrogen's steps were added, which made it 14, but that came after these results had been seen, so the gain is no test. It grew the metal in just 2 of 12 more that had been set aside as poorer tests. It grew a conducting nitride in 2 of 10 that did, and only from 450 °C. Of 28 that gave an oxide, another nitride or nothing, it wrongly grew the conductor in 11 (4 with that crowding), and nothing in 14. With O₂ or O₃ as the only co-reactant, all 12 processes of Co, Cu, Ni and W really gave oxides, but it gave the metal in 7. It was off by a mean 122 K (23% of the absolute temperature; +89 K with its sign) in 11 lowest reported temperatures of growth, most of all on the nitrides, against 79 K for guessing their median. In 11 temperatures of decomposition, many only bounds and none on Cu or Ni, it was off by 264 K (51%; +264 K), or 135 K (26%; +84 K) with graphite, against 66 K. Those figures count as 650 °C the 2 that didn't grow below that, and the 7 that didn't decompose (1 with graphite).", "Against the tabulated enthalpies of 26 whole reactions of 12 precursors (halides, carbonyls and RuO₄), for each molecule of precursor, the mean absolute error was 1.57 eV (47% of the mean size) in rev-vdW-DF2, 1.59 (47%) in r²SCAN+rVV10, 1.94 (57%) in optB88-vdW and 1.76 (52%) in RPBE. Every one was too far uphill in every method, so the methods' spread doesn't show this error. VASP repeated three of them in all but RPBE, and was a further 0.05 to 0.36 eV uphill (2% to 13% of the error). In rev-vdW-DF2, 93 differences between them of over 0.3 eV (5.1 on average) were 15% off, and 95% had the right sign. So rev-vdW-DF2 missed our pass mark (0.5 eV and 15%). For 3 that burn two precursors' ligands, the mean absolute error was 5.53 eV (8.9% of the mean size) in rev-vdW-DF2, 4.46 (7.1%) in r²SCAN+rVV10, 5.67 (9.1%) in optB88-vdW and 4.88 (7.8%) in RPBE. So rev-vdW-DF2 missed our pass mark (the same).", "Against 15 barriers of small molecules on Ru, Rh, Ir and NiAl, derived from measurements (three are those of functionals that match molecular beams, one of them RPBE), the mean absolute error was 0.41 eV (46% of the mean size) in rev-vdW-DF2, 0.50 (55%) in r²SCAN+rVV10, 0.35 (39%) in optB88-vdW and 0.16 (18%) in RPBE. On average rev-vdW-DF2 put the 7 from the gas 0.56 eV (77%) too low, the 5 splittings on the surface 0.29 eV (31%) too low and the 3 recombinations 0.28 eV (22%) too high. In rev-vdW-DF2, 29 differences between them of over 0.2 eV (0.87 on average) were 58% off, and 86% had the right sign. So rev-vdW-DF2 missed our pass mark (0.2 eV and 25%, with differences under 50% off and 85% right in sign). RPBE met it. Trends between faces are barely tested. No measured case had a halogen, a precursor or a large ligand, or was on Mo or a silicide.", "Against 9 binding energies of H, O and small molecules on Ru, Rh and Ir, derived from measurements, the mean absolute error was 0.33 eV (29% of the mean size) in rev-vdW-DF2, 0.49 (43%) in r²SCAN+rVV10, 0.33 (29%) in optB88-vdW and 0.29 (25%) in RPBE. In rev-vdW-DF2, all of them were too strong. RPBE's error is mostly that of NH₃ and two alkanes, which it binds too weakly or not at all. In rev-vdW-DF2, 7 differences between them of over 0.2 eV (0.61 on average) were 25% off, and 100% had the right sign. So rev-vdW-DF2 missed our pass mark (0.2 eV and 25%, with differences under 50% off and 85% right in sign). Trends between faces are barely tested. No measured case had a halogen, a precursor or a large ligand, or was on Mo or a compound."], "this_network": {"fragments": 17, "steps": {"with a saddle": 23, "with an estimated top": 1, "dropped, since a fragment of theirs falls apart by itself": 1}, "layers": 6}, "how_steps_are_given": "Each functional's list is the reaction energy and the barrier (electronic, in eV), and log10 of the rate constant per second at 200, 300 and 400 °C. All are for the bare face, and count from reactants that lie apart, so crowding changes them. A rate is the constant times each reactant's coverage, and a landing's is for one site at its dose's pressure. The bonds and the prefactor are rev-vdW-DF2's, and the prefactor goes with the electronic barrier at 300 °C. The lists of fastest steps rank only scissions, chosen transfers and desorption, and not additions or most other reverse steps, which may be faster.", "cycle": {"simulation": "rev-vdW-DF2's at 325 °C", "outcome": "self-limited growth", "its last cycle's balance for each Cu atom, to two figures, without traces but with side reactions, which an endless supply of gas can make huge": "0.22 [CuCl]3(g) + 0.088 [CuCl]4(g) + 120 N2H4(g) → Cu(s) + 12 NHNH(g) + 31 N2(g) + HCl(g) + 150 NH3(g)", "route": "One closed route along that cycle's net flows, for one unit of Cu. Others run beside it, so its net reaction needn't be the balance.", "net": {"reaction": "1/3 [CuCl]3(g) + 5/2 N2H4(g) → Cu(s) + N2(g) + HCl(g) + 3 NH3(g)", "electronic energy, and free energy at 200, 300 and 400 °C with each gas at 1 bar, in eV": {"rev-vdW-DF2": [-3.29, -4.97, -5.26, -5.56], "r²SCAN+rVV10": [-3.48, -5.15, -5.45, -5.74], "optB88-vdW": [-3.34, -5.01, -5.31, -5.6], "RPBE": [-3.43, -5.11, -5.4, -5.7]}, "agreement": "The functionals agree on the sign at 300 °C, where they differ by up to 0.19 eV, or 4% of its mean size.", "by_other_methods": {"about": "Enthalpy at 298 K, partly from measurement. The gases and the solid's free atoms are in each method, in Gaussians, with rev-vdW-DF2's vibrations. The atoms condense by their elements' measured enthalpies of sublimation (CRC Handbook, 2000), and a compound forms from its elements in rev-vdW-DF2. It has no spin–orbit coupling, whose lowering of a heavy atom would put deposition further downhill. No rate or simulation uses it. Against the tabulated enthalpies of 12 reductions of gaseous halides and oxides by H₂, the mean absolute error was 0.46 eV (20% of the mean size) in ωB97M-V, 0.55 (23%) in ωB97M(2) and 0.35 (15%) in CCSD(T). So ωB97M-V missed our pass mark (0.5 eV and 15%). On the 26 reactions by which the slabs' methods were checked, the mean absolute error was 0.72 eV (21% of the mean size) in ωB97M-V, 0.85 (25%) in ωB97M(2) and 0.32 (9.4%) in CCSD(T). On the 3 that burn ligands, the mean absolute error was 1.68 eV (2.7% of the mean size) in ωB97M-V, 1.68 (2.7%) in ωB97M(2) and 0.32 (2.1%) in CCSD(T) (on the 1 that gave a value). No scored case had Rh or Ir.", "enthalpy_at_25_°C_eV": {"CCSD(T)": -3.84, "ωB97M-V": -3.71, "ωB97M(2)": -3.76}}}, "doses": [{"dose": "[CuCl]3", "sum": "1/3 [CuCl]3(g) → Cu(s) + Cl*", "steps": [{"step": "[CuCl]3(g) → 3 CuCl*", "times": "1/3", "rev-vdW-DF2": [-1.77, 0.0, 2.9, 3.3, 3.4], "r²SCAN+rVV10": [-2.42, 0.0, 2.6, 3.0, 3.3], "optB88-vdW": [-1.87, 0.0, 2.8, 3.2, 3.4], "RPBE": [-0.22, 0.0, 2.0, 2.0, 2.0]}, {"step": "CuCl* → Cu* + Cl*", "rev-vdW-DF2": [0.05, 0.18, 10.5, 10.8, 11.1], "r²SCAN+rVV10": [0.04, 0.18, 10.4, 10.8, 11.0], "optB88-vdW": [0.07, 0.19, 10.4, 10.8, 11.0], "RPBE": [0.14, 0.25, 9.7, 10.2, 10.5], "bonds_at_the_saddle": "Cu–Cl 3.08 Å", "log10_prefactor": 12.4}, {"step": "Cu* → Cu(s)", "reaction_energy_eV": {"rev-vdW-DF2": -0.81, "r²SCAN+rVV10": -0.97, "optB88-vdW": -0.76, "RPBE": -0.7}}]}, {"dose": "N2H4", "sum": "5/2 N2H4(g) + Cl* → N2(g) + HCl(g) + 3 NH3(g)", "steps": [{"step": "N2H4(g) → N2H4*", "times": "5/2", "rev-vdW-DF2": [-0.8, 0.0, 5.2, 5.1, 5.1], "r²SCAN+rVV10": [-0.99, 0.0, 5.2, 5.1, 5.1], "optB88-vdW": [-0.83, 0.0, 5.2, 5.1, 5.1], "RPBE": [-0.2, 0.0, 3.8, 3.7, 3.6]}, {"step": "N2H4* → 2 NH2*", "times": "5/2", "rev-vdW-DF2": [-0.95, 0.82, 5.5, 6.9, 7.8], "r²SCAN+rVV10": [-1.27, 0.75, 6.3, 7.5, 8.3], "optB88-vdW": [-0.95, 0.78, 6.0, 7.2, 8.1], "RPBE": [-0.66, 0.98, 3.9, 5.5, 6.6], "bonds_at_the_saddle": "N–N 2.13 Å", "log10_prefactor": 14.1}, {"step": "2 NH2* → NH3* + NH*", "times": "2", "rev-vdW-DF2": [-0.13, 0.62, 7.8, 8.7, 9.4], "r²SCAN+rVV10": [-0.07, 0.71, 6.9, 8.0, 8.7], "optB88-vdW": [-0.12, 0.64, 7.6, 8.5, 9.2], "RPBE": [-0.19, 0.61, 7.9, 8.8, 9.5], "bonds_at_the_saddle": "N–H 1.21 Å, N–H 1.40 Å", "log10_prefactor": 14.2}, {"step": "NH2* + NH* → NH3* + N*", "rev-vdW-DF2": [0.7, 1.13, 2.4, 4.3, 5.6], "r²SCAN+rVV10": [0.82, 1.29, 0.7, 2.9, 4.4], "optB88-vdW": [0.7, 1.14, 2.2, 4.2, 5.5], "RPBE": [0.56, 1.05, 3.2, 4.9, 6.2], "bonds_at_the_saddle": "N–H 1.20 Å, N–H 1.45 Å", "log10_prefactor": 14.2}, {"step": "NH3* → NH3(g)", "times": "3", "rev-vdW-DF2": [0.68, 0.68, 8.7, 9.7, 10.4], "r²SCAN+rVV10": [0.82, 0.82, 7.1, 8.4, 9.3], "optB88-vdW": [0.68, 0.68, 8.6, 9.6, 10.3], "RPBE": [0.22, 0.22, 13.0, 13.1, 13.1], "log10_prefactor": 15.6}, {"step": "NH* + N* → NHN*", "rev-vdW-DF2": [0.05, 1.27, -0.1, 2.2, 3.9], "r²SCAN+rVV10": [0.38, 1.43, -1.8, 0.9, 2.7], "optB88-vdW": [0.03, 1.27, -0.1, 2.3, 3.9], "RPBE": [-0.3, 1.25, 0.1, 2.4, 4.0], "bonds_at_the_saddle": "N–N 1.91 Å", "log10_prefactor": 13.4}, {"step": "NHN* → N2* + H*", "rev-vdW-DF2": [-1.45, 0.45, 9.3, 10.1, 10.6], "r²SCAN+rVV10": [-1.49, 0.45, 9.3, 10.1, 10.6], "optB88-vdW": [-1.5, 0.43, 9.4, 10.2, 10.7], "RPBE": [-1.84, 0.35, 10.3, 10.9, 11.4], "bonds_at_the_saddle": "N–H 1.06 Å", "log10_prefactor": 14.0}, {"step": "N2* → N2(g)", "rev-vdW-DF2": [0.07, 0.07, 12.5, 12.5, 12.5], "r²SCAN+rVV10": [0.1, 0.1, 12.2, 12.2, 12.2], "optB88-vdW": [0.1, 0.1, 12.2, 12.2, 12.2], "RPBE": [-0.06, 0.0, 13.0, 13.1, 13.1], "log10_prefactor": 13.1}, {"step": "Cl* + H* → HCl*", "rev-vdW-DF2": [1.12, 1.33, 0.5, 2.9, 4.6], "r²SCAN+rVV10": [1.51, 1.6, -2.3, 0.6, 2.6], "optB88-vdW": [1.08, 1.33, 0.6, 3.0, 4.6], "RPBE": [0.76, 1.2, 2.0, 4.1, 5.7], "bonds_at_the_saddle": "Cl–H 1.61 Å", "log10_prefactor": 14.7}, {"step": "HCl* → HCl(g)", "rev-vdW-DF2": [0.19, 0.19, 11.7, 11.9, 12.0], "r²SCAN+rVV10": [0.25, 0.25, 11.0, 11.4, 11.6], "optB88-vdW": [0.22, 0.22, 11.3, 11.6, 11.8], "RPBE": [-0.05, 0.0, 13.0, 13.1, 13.1], "log10_prefactor": 13.5}]}]}, "competing_reactions": {"fastest_steps_of_each_reactant_and_ligand": {"CuCl*": [{"step": "CuCl* → Cu* + Cl*", "values": "as above"}, {"step": "CuCl* + H* → Cu* + HCl*", "note": "Its top isn't a converged saddle, but is held where a learned potential's was.", "rev-vdW-DF2": [1.18, 1.18, 1.7, 4.0, 5.6], "r²SCAN+rVV10": [1.54, 1.54, -1.8, 1.1, 3.2], "optB88-vdW": [1.15, 1.16, 2.0, 4.2, 5.8], "RPBE": [0.9, 1.0, 3.7, 5.6, 7.0], "log10_prefactor": 14.4}, {"step": "CuCl* → CuCl(g)", "rev-vdW-DF2": [2.44, 2.44, -9.7, -5.3, -2.2], "r²SCAN+rVV10": [2.93, 2.93, -14.9, -9.6, -5.9], "optB88-vdW": [2.47, 2.47, -9.9, -5.5, -2.4], "RPBE": [1.69, 1.69, -1.7, 1.3, 3.4], "log10_prefactor": 16.2}], "N2H4*": [{"step": "N2H4* → N2H4(g)", "rev-vdW-DF2": [0.8, 0.8, 8.0, 9.2, 10.1], "r²SCAN+rVV10": [0.99, 0.99, 6.0, 7.6, 8.7], "optB88-vdW": [0.83, 0.83, 7.7, 9.0, 9.9], "RPBE": [0.2, 0.2, 13.0, 13.1, 13.1], "log10_prefactor": 16.3}, {"step": "N2H4* → 2 NH2*", "values": "as above"}, {"step": "N2H4* + Cl* → NH2NH* + HCl*", "rev-vdW-DF2": [1.19, 1.19, 1.1, 2.9, 4.2], "r²SCAN+rVV10": [1.31, 1.31, -0.1, 2.0, 3.4], "optB88-vdW": [1.2, 1.2, 0.9, 2.8, 4.1], "RPBE": [1.18, 1.25, -0.2, 1.9, 3.3], "bonds_at_the_saddle": "N–H 1.72 Å, H–Cl 1.38 Å", "log10_prefactor": 13.3}]}, "the_precursor_alone": {"about": "One dose and purge of the precursor on the clean face at 400 °C, in rev-vdW-DF2's simulation.", "gases_given_off_less_taken_up_per_nm2": {"[CuCl]3(g)": -1.6, "[CuCl]4(g)": -0.59, "CuCl(g)": -0.21}, "left_on_each_nm2": {"Cl*": 7.4}, "one_of_its_routes": "[CuCl]3(g) → 3 Cu(s) + 3 Cl*", "steps": [{"step": "[CuCl]3(g) → 3 CuCl*", "values": "as above"}, {"step": "CuCl* → Cu* + Cl*", "times": "3", "values": "as above"}, {"step": "Cu* → Cu(s)", "times": "3", "values": "as above"}]}, "by_thermodynamics": {"about": "Each reactant's most favourable overall reaction by itself or with the film, whatever its rate, among the calculated solids and this network's gases, by rev-vdW-DF2's free energy at 300 °C.", "[CuCl]3": {"reaction": "[CuCl]4(g) → 4 CuCl(s)", "electronic energy, and free energy at 200, 300 and 400 °C with each gas at 1 bar, in eV": {"rev-vdW-DF2": [-1.08, -0.29, -0.14, 0.01], "r²SCAN+rVV10": [-1.72, -0.92, -0.77, -0.62], "optB88-vdW": [-1.43, -0.63, -0.48, -0.33], "RPBE": [1.23, 2.03, 2.17, 2.32]}, "agreement": "The functionals disagree on the sign at 300 °C, where they differ by up to 2.94 eV, or 330% of its mean size."}, "N2H4": {"reaction": "N2H4(g) → 2 H2(g) + N2(g)", "electronic energy, and free energy at 200, 300 and 400 °C with each gas at 1 bar, in eV": {"rev-vdW-DF2": [-0.21, -1.88, -2.13, -2.38], "r²SCAN+rVV10": [-0.06, -1.73, -1.98, -2.23], "optB88-vdW": [-0.34, -2.0, -2.25, -2.51], "RPBE": [-0.4, -2.07, -2.32, -2.57]}, "agreement": "The functionals agree on the sign at 300 °C, where they differ by up to 0.34 eV, or 16% of its mean size."}}, "decomposition_in_the_gas": {"method": "Single points in Gaussian bases in our DFT code, on PBE0-D3(BJ) structures, for the single steps that a search with the learned potential OrbMol-v2 found likeliest. Saddles have transition-state theory's rates, and bonds that break without one a ceiling, from rejoining at every collision. The rates are for 10 Pa of the vapour in 100 Pa of N2, and are forward ones alone, so less is lost where the products rejoin. Surfaces, chains and routes of several steps aren't counted, and can be far faster. Against 5 measured rates of silanes' and aluminium alkyls' eliminations at high pressure, the rates were off by a mean factor of 18.1 in ωB97M-V, 19.8 in PBE0-D3(BJ) and 86.0 in r²SCAN-D4. As free-energy barriers, in ωB97M-V, 8 differences between them of over 0.2 eV (0.68 on average) were 29% off, and 100% had the right sign. So ωB97M-V missed our pass mark (tenfold, with differences under 50% off and 85% right in sign). No transition metal's rate was checked, nor the slowing at low pressure. These rates aren't in the simulation.", "[CuCl]3": {"fastest_at_400_°C": "CuCl → Cu + Cl", "doubts": ["These are the rates of the route through single CuCl alone, and neither the vapour's rate nor a ceiling on it: at 300 °C it's mostly oligomers, which may decompose far faster by themselves."], "log10 of the calculated channels' forward rate per second at 200, 300 and 400 °C": {"ωB97M-V": [-45.8, -35.2, -27.9], "PBE0-D3(BJ)": [-34.2, -27.0], "r²SCAN-D4": [-48.6, -37.5, -29.8], "ωB97M(2)": [-47.5, -36.6, -29.0]}, "notes_on_the_results": {"doubts": ["The splitting of Cu2Cl2 or Cu3Cl3 or Cu4Cl4 isn't counted as decomposition. In ωB97M-V, under 0.1% of the formula units in 10 Pa are single CuCl at 100 °C, and under 0.1% at 400 °C. The total lacks their reactions with each other, and the oligomers' own channels."]}}, "N2H4": {"fastest_at_400_°C": "N2H4 → 2 NH2", "doubts": ["The total lacks N2H4 → NHNH + H2, which has no rate but may be faster."], "log10 of a ceiling on the calculated channels' forward rate per second at 200, 300 and 400 °C": {"ωB97M-V": [-16.7, -11.6, -8.0], "PBE0-D3(BJ)": [-16.1, -11.1, -7.6], "r²SCAN-D4": [-13.5, -9.0, -5.9], "ωB97M(2)": [-16.8, -11.7, -8.1], "CCSD(T)": [-15.6, -10.7, -7.3]}}}}, "simulated_growth": {"about": "Simulated every 25 °C. Growth is the metal's atoms a nm² in the last cycle, and counts from 0.15. It's unlimited, as in chemical vapour deposition, if it's over 30 or if a dose of the precursor by itself still deposits over a quarter as much after 200 to 1,900 s of it, on the shared steps, which lack any traps or routes that this cycle's add. That deposit may then still be changing, by tenfold or more. What one reactant deposits otherwise is named at about that share, and etching is a net loss of the metal. Such rates assume an endless supply of gas. Self-limited growth needn't be saturated, since the cycle may clear the residues that stop a reactant by itself. A window is where growth is self-limited, the metal's share of the deposit is within 9 at.% of the film's, the precursor doesn't go on depositing with its residues, and no foreign solid is named. One is named only if it's favoured at the end of every dose (in unlimited growth, of the precursor's), among the elements and the incomplete set of compounds, nearly all binary, that were calculated. The face also has to hold over one atom a nm² of each of its foreign elements, even if only in whole ligands, so a solid may be favoured within a window too. Of several, the one that gains most for each of its atoms is named, though another may be more stable. All four functionals put every checked deposition from a halide, a carbonyl or RuO4 too far uphill, by about half of its enthalpy's mean size, so a lack of growth, or etching, may be false even where they agree.", "doubt": "For this halide the functionals may err downhill. rev-vdW-DF2's enthalpy of 1/4 [CuCl]4(g) → Cu(s) + 1/2 Cl2(g) at 25 °C is 0.72 eV, 28% under ωB97M-V's 1.00 (which uses the metal's measured sublimation), and optB88-vdW's is near it. So their growth, above all by the precursor alone, may be false or begin too cold. In rev-vdW-DF2 CuCl's dose is over 10,000 times its vapour pressure at 50 °C, so it would probably just condense there. The model doesn't let it, so any growth there may be false. Near or below the simulated amounts of NH* and N*, DFT's layers rebuild the face or react, so their saturation is unsure, and a real face may go on reacting.", "rev-vdW-DF2": {"°C": [100, 150, 200, 250, 300, 350, 400], "Cu in a cycle": [0, 0, 0.026, 0.34, 1.3, 4.1, 7.4], "Cu from the precursor alone": [0, 0, 0, 0, 0, 0, 0.013], "at_225_°C_where_the_cycles_give_no_growth": {"left_on_each_nm2": {"Cl*": 7.1, "N*": 3.5, "NH*": 1.8}, "most_limiting_step": "Cl* + H* → HCl*, in the dose and purge of N2H4. Its barrier on the bare face is 1.33 eV. Made ten times faster both ways, it raises the growth a few cycles later from 0.11 to 0.45, the most of 17 tried that pile up no residue. Over the last 20 of 200 more cycles the mean growth is 0.45 with that haste, and 0.11 without."}}, "r²SCAN+rVV10": {"°C": [100, 150, 200, 250, 300, 350, 400], "Cu in a cycle": [0, 0, 0, 0.014, 0.1, 0.58, 1.6], "Cu from the precursor alone": [0, 0, 0, 0, 0, 0, 0], "at_300_°C_where_the_cycles_give_no_growth": {"left_on_each_nm2": {"Cl*": 7.4, "NH*": 2.3, "N*": 2.1}, "most_limiting_step": "N2H4* + Cl* → NH2NH* + HCl*, in the dose and purge of N2H4. Its barrier on the bare face is 1.31 eV. Made ten times faster both ways, it raises the growth a few cycles later from 0.1 to 0.41, the most of 20 tried that pile up no residue. Over the last 20 of 200 more cycles the mean growth is 0.41 with that haste, and 0.1 without."}}, "optB88-vdW": {"°C": [100, 150, 200, 250, 300, 350, 400], "Cu in a cycle": [0, 0, 0.053, 0.59, 2.2, 6.4, 7.6], "Cu from the precursor alone": [0, 0, 0, 0, 0, 0, 0], "at_200_°C_where_the_cycles_give_no_growth": {"left_on_each_nm2": {"Cl*": 7.3, "N*": 4.5, "NH*": 1.6}, "most_limiting_step": "Cl* + H* → HCl*, in the dose and purge of N2H4. Its barrier on the bare face is 1.33 eV. Made ten times faster both ways, it raises the growth a few cycles later from 0.053 to 0.28, the most of 14 tried that pile up no residue. Over the last 20 of 200 more cycles the mean growth is 0.28 with that haste, and 0.053 without."}}, "RPBE": {"outcomes": {"50 to 650 °C": "no growth of Cu"}, "°C": [100, 150, 200, 250, 300, 350, 400], "Cu in a cycle": [0, 0, 0, 0, 0.0053, 0.02, 0.0066], "Cu from the precursor alone": [0, 0, 0, -0.013, 0, 0, 0], "at_400_°C_where_the_cycles_give_no_growth": {"left_on_each_nm2": {}, "most_limiting_step": "Cl* + H* → HCl*, in the dose and purge of N2H4. Its barrier on the bare face is 1.20 eV. Made ten times faster both ways, it raises the growth a few cycles later from 0.0066 to 0.012, the most of 18 tried that pile up no residue. Over the last 20 of 200 more cycles the mean growth is 0.012 with that haste, and 0.0066 without."}}, "rev-vdW-DF2, if every adsorbate crowds every other": {"50 to 275 °C": "no growth of Cu", "300 to 575 °C": "self-limited growth", "600 to 650 °C": "unlimited growth"}, "rev-vdW-DF2, if a metal atom can join or leave the film with one halogen, as at a kink": {"50 to 200 °C": "no growth of Cu, with solid Cu3N (which is unstable to its elements at 300 °C, and so stands for an impure film) favoured", "225 °C": "no growth of Cu", "250 to 575 °C": "self-limited growth", "600 to 650 °C": "unlimited growth"}}, "one_simulated_cycle": {"about": "Cycle 4 of rev-vdW-DF2's simulation at 325 °C, on each nm². Only the largest amounts are given.", "doses": [{"dose": "[CuCl]3", "gases_given_off_less_taken_up": {"[CuCl]3(g)": -0.52, "[CuCl]4(g)": -0.21, "N2(g)": 0.16, "HCl(g)": 0.13, "NH3(g)": 0.015, "NHNH(g)": 0.013}, "left_after_its_purge": {"Cl*": 7.2, "N*": 3.2, "NH*": 0.17}}, {"dose": "N2H4", "gases_given_off_less_taken_up": {"NH3(g)": 350, "N2H4(g)": -280, "N2(g)": 74, "NHNH(g)": 28, "HCl(g)": 2.3, "H2(g)": 0.033}, "left_after_its_purge": {"Cl*": 4.9, "N*": 3.4, "NH*": 0.37}}]}, "simulated_window_up_to_400_°C": {"rev-vdW-DF2": "250 to 400 °C", "r²SCAN+rVV10": "325 to 400 °C", "optB88-vdW": "325 to 400 °C", "RPBE": "none", "agreement": "The functionals disagree on whether there is one.", "rev-vdW-DF2, if every adsorbate crowds every other": "300 to 400 °C", "rev-vdW-DF2, if a metal atom can join or leave the film with one halogen, as at a kink": "250 to 400 °C", "solids_within_a_cycle": "At 325 °C rev-vdW-DF2 favours solid Cu3N (which is unstable to its elements at 300 °C, and so stands for an impure film) after N2H4, by 0.04 eV an atom. The model keeps such atoms on top, for another dose to remove, so a real film may be less pure, or that solid.", "self-limited growth, without the window's other conditions": {"rev-vdW-DF2": "250 to 400 °C", "r²SCAN+rVV10": "325 to 400 °C", "optB88-vdW": "225 to 400 °C", "RPBE": "none"}}}